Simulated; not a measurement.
{"formula": "InF", "space_group": "Pbcm", "property": "spin–orbit splittings at the band edges", "method": {"name": "r²SCAN with spin–orbit coupling", "program": "dft", "known_error": "In our tests on 11 semiconductors with no atom heavier than tellurium, r²SCAN's split-off energies were typically 5% under the measured ones (in Carrier and Wei, arXiv:cond-mat/0403409), while its gaps are usually too narrow, and its spin splittings have had only one test against measurement (Sakano et al., arXiv:1205.3005)."}, "notes": ["The bands, and so the gap, were made self-consistent with spin–orbit coupling, with no atom moved.", "The crystal has an inversion, which with time reversal keeps every level twofold, so no band's spins are split.", "Coordinates of k are in the reciprocal axes of the conventional cell."], "caution": "The crystal's structure or ground state is in some doubt; see the notes after the results.", "structure": {"cell": {"a": 5.925, "b": 5.459, "c": 4.642}, "sites": [["In", "4d", 0.234, 0.0083, 0.25], ["F", "4d", 0.3887, 0.6107, 0.25]], "relaxed_in": "r²SCAN+rVV10", "starting_structure": "a calculated one, made by putting other elements into a structure from the Materials Project or the Crystallography Open Database and relaxing it with the learned potential PET-OMat"}, "values": {"r²SCAN_gap_without_the_coupling_eV": 0.72, "r²SCAN_gap_with_the_coupling_eV": 0.7, "valence_top_at": "zone-boundary point k = (0.5, 0, 0)", "conduction_bottom_at": "near k = (0.5, 0.42, 0.36)", "valence_spin_splitting_meV": 0, "valence_spin_splitting_coefficient_α_eV_Å": 0, "conduction_spin_splitting_meV": 0, "conduction_spin_splitting_coefficient_α_eV_Å": 0}, "ground_state": {"method": "r²SCAN+rVV10", "program": "dft", "energy_above_hull_meV_per_atom": 36, "magnetic_order": "none"}, "notes_on_the_results": {"notes": ["Without the coupling, neither edge is a threefold level that lies clear of the other bands, so no split-off energy is given.", "The remaining notes are on the crystal's structure and ground state.", "At its size, the gap in r²SCAN+rVV10 is typically 20 to 40% too narrow, by our tests, and can be under half the real one."]}, "run_times": {"this_property": ["r²SCAN single point, 2 runs (8 atoms): 6 s (72 k-points) and 8 s (240 k-points) on 4 vCPUs (AMD EPYC).", "r²SCAN single point with band energies (8 atoms, 160 k-points, bands at 171 k-points): 5 s on 16 vCPUs (AMD EPYC).", "r²SCAN single point with band energies (8 atoms, 160 k-points, bands at 15 k-points): 7 s on 4 vCPUs (AMD EPYC).", "r²SCAN+SOC single point with band energies (8 atoms, 120 k-points, with a search for the band edges over many further k-points): 6 s on 16 vCPUs (AMD EPYC).", "Together these used 4.3 vCPU-minutes."]}}